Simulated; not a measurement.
{"formula": "SrMg2N2", "space_group": "P-3m1", "property": "lattice thermal conductivity", "of": {"temperature_K": 300}, "method": {"name": "the phonons' Boltzmann equation with three-phonon, four-phonon and isotope scattering, and wave-like tunnelling between branches, on forces from r²SCAN", "program": "The DFT code, phono3py 4.13 and FourPhonon 1.3, with our own scripts for the force constants", "known_error": "In our test of r²SCAN near 300 K on 44 crystals that are bonded in three dimensions, it lay typically 13% above single crystals' measured values and 50% above polycrystals', and one in ten was off by a factor of 2."}, "notes": ["The crystal is taken as perfectly ordered, and any mixing of its elements on one kind of site, as in a solid solution, would usually lower the conductivity, and greatly if their masses differ widely.", "The conductivity is a mean over directions, for the perfect lattice as it is at 0 K, whether or not that survives to this temperature.", "The force constants were fitted to the forces in 114 randomly displaced supercells, with Born charges found by perturbation theory with r²SCAN.", "The strongest bonds set the cubic forces' share, which says little of a loosely held atom.", "The carriers' medians are weighted by the heat that each mode carries, and that of the free path needn't be the product of the other two. These medians follow whichever modes still carry the heat, so more scattering can raise them.", "Branches are counted from the lowest at each wavevector.", "The phonons' mesh has 2,601 wavevectors, and a listed mode's share of the heat is that of all its equivalent wavevectors together. The modes nearest Γ also stand for the longer waves that the mesh misses, so their shares, and those of the lowest frequencies, depend on the mesh.", "Tunnelling between branches is in the conductivity, and is left out of the shares of the heat and of the medians.", "The grains' walls are taken to scatter every phonon. The values by axis within one grain have the bulk crystal's tunnelling.", "Wavevectors q are in the reciprocal axes of the conventional cell.", "The remaining notes are on the crystal's structure and ground state.", "The gap in r²SCAN is typically 20 to 30% too narrow, by our tests."], "values": {"conductivity_W_per_m_K": 11, "conductivity_by_axis_W_per_m_K": {"a": 12, "b": 12, "c": 8.0}, "isotopically_pure_conductivity_W_per_m_K": 11, "conductivity_in_100_nm_grains_W_per_m_K": 6.5, "conductivity_by_axis_within_one_100_nm_grain_W_per_m_K": {"a": 7.6, "b": 7.6, "c": 4.3}, "frequency_below_which_heat_is_carried_in_100_nm_grains_cm-1": {"50%": 121, "90%": 346}, "percent_of_heat_by_the_lowest_three_branches_in_100_nm_grains": 61, "lattice_thermal_diffusivity_mm2_per_s": 4.6, "isochoric_heat_capacity_MJ_per_m3_K": 2.33, "heat_carriers": {"median_free_path_nm": 45, "median_speed_km_per_s": 4.0, "median_lifetime_ps": 11, "percent_of_heat_capacity_that_carries_half_the_heat": 0.84}, "frequency_below_which_heat_is_carried_cm-1": {"50%": 83, "90%": 263}, "percent_of_heat_by_frequency_cm-1": {"0 to 50": 28, "50 to 100": 32, "100 to 150": 14, "150 to 200": 8, "200 to 250": 6, "250 to 300": 2, "300 to 350": 3, "350 to 400": 2, "over 400": 4}, "percent_of_heat_by_branch": {"1": 20, "2": 24, "3": 31, "4": 8, "5": 5, "6": 2, "7 to 15": 9}, "modes_that_carry_the_most_heat": [{"branch": 3, "at": "q = (1/17, 0, 0)", "equivalent_wavevectors": 6, "frequency_cm-1": 46, "speed_km_per_s": 7.2, "lifetime_ps": 70, "percent_of_heat": 8.5}, {"branch": 1, "at": "q = (1/17, 0, 0)", "equivalent_wavevectors": 6, "frequency_cm-1": 27, "speed_km_per_s": 4.3, "lifetime_ps": 120, "percent_of_heat": 5.2}, {"branch": 3, "at": "q = (0, 0, 1/9)", "equivalent_wavevectors": 2, "frequency_cm-1": 42, "speed_km_per_s": 7.1, "lifetime_ps": 90, "percent_of_heat": 3.6}, {"branch": 2, "at": "q = (1/17, 0, 1/9)", "equivalent_wavevectors": 6, "frequency_cm-1": 42, "speed_km_per_s": 4.7, "lifetime_ps": 57, "percent_of_heat": 2.5}, {"branch": 3, "at": "q = (0, 1/17, 1/9)", "equivalent_wavevectors": 6, "frequency_cm-1": 65, "speed_km_per_s": 7.2, "lifetime_ps": 24, "percent_of_heat": 2.5}, {"branch": 1, "at": "q = (1/17, 0, 1/9)", "equivalent_wavevectors": 6, "frequency_cm-1": 37, "speed_km_per_s": 4.3, "lifetime_ps": 66, "percent_of_heat": 2.4}, {"branch": 2, "at": "q = (0, 1/17, 1/9)", "equivalent_wavevectors": 6, "frequency_cm-1": 36, "speed_km_per_s": 4.1, "lifetime_ps": 56, "percent_of_heat": 1.9}, {"branch": 3, "at": "q = (1/17, 1/17, 1/9)", "equivalent_wavevectors": 12, "frequency_cm-1": 88, "speed_km_per_s": 6.3, "lifetime_ps": 15, "percent_of_heat": 1.9}], "heat_capacity_weighted_anharmonic_linewidth_percent_of_frequency": 1.6, "cubic_forces_at_classical_thermal_displacements_percent_of_harmonic": 15, "four_phonon_percent_of_heat_carrying_phonons_scattering": 6, "tunnelling_percent_of_conductivity": 2}, "structure": {"cell": {"a": 3.612, "c": 6.346}, "sites": [["Sr", "1a", 0, 0, 0], ["Mg", "2d", "1/3", "2/3", 0.3694], ["N", "2d", "1/3", "2/3", 0.7195]], "relaxed_in": "r²SCAN", "starting_structure": "a calculated one from the Materials Project"}, "ground_state": {"method": "r²SCAN", "program": "dft", "energy_above_hull_meV_per_atom": 0, "magnetic_order": "none"}, "notes_on_the_results": {"notes": ["The conductivity would be 7% higher without four-phonon scattering, and 1% lower in the relaxation-time approximation.", "Our own correction for the longest sound waves, which phono3py's mesh samples poorly, gives 13% of the conductivity.", "By the fitted force constants, the lowest optical mode at Γ is 138 cm⁻¹, moving the atoms mostly perpendicular to c, with 47% of its kinetic energy on Sr, 35% on Mg and 19% on N; and the lowest mode of the waves that double the cell, at A, is 90 cm⁻¹, moving the atoms mostly perpendicular to c, with 98% of its kinetic energy on Sr.", "A separate calculation of its harmonic spectrum, by frozen waves, found no imaginary mode at its own wavevectors."]}, "run_times": {"this_property": ["Drawing of randomly displaced supercells: 1 s on 4 vCPUs (AMD EPYC).", "r²SCAN single point, 118 runs: from 4 s (20 atoms, 8 k-points) to 19 s (30 atoms, 18 k-points) on 4 vCPUs (AMD EPYC), summing to 15 min.", "r²SCAN DFPT permittivity and Born charges with their ground state (5 atoms, 243 k-points, further k-points of its own for the field's response): 14 s on 4 vCPUs (AMD EPYC).", "phono3py and FourPhonon, phonon Boltzmann transport with three-phonon scattering and randomly sampled four-phonon processes, after a fit of force constants to given forces (5 atoms, 2,601 three-phonon q-points): 2.7 min on 16 vCPUs (Intel Xeon).", "Together these used 1.7 vCPU-hours."]}}